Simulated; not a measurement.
{"formula": "BiSF", "space_group": "P6_3/mmc", "property": "spin–orbit splittings at the band edges", "method": {"name": "r²SCAN with spin–orbit coupling", "program": "dft", "known_error": "In our tests on 11 semiconductors with no atom heavier than tellurium, r²SCAN's split-off energies were typically 5% under the measured ones (in Carrier and Wei, arXiv:cond-mat/0403409), while its gaps are usually too narrow, and its spin splittings have had only one test against measurement (Sakano et al., arXiv:1205.3005)."}, "notes": ["The bands, and so the gap, were made self-consistent with spin–orbit coupling, with no atom moved.", "The crystal has an inversion, which with time reversal keeps every level twofold, so no band's spins are split.", "The remaining notes are on the crystal's structure and ground state.", "Without spin–orbit coupling, the gap in r²SCAN of a compound of Pb, Bi or Po can be far wider than the real one, as it is in PbTe and Bi₂Te₃.", "With spin–orbit coupling a gap in r²SCAN is usually too narrow, so it needn't be nearer the real one than the gap without."], "structure": {"cell": {"a": 4.189, "c": 17.133}, "sites": [["Bi", "2a", 0, 0, 0], ["Bi", "2c", "1/3", "2/3", 0.25], ["S", "4f", "1/3", "2/3", 0.0865], ["F", "2b", 0, 0, 0.25], ["F", "2d", "1/3", "2/3", 0.75]], "relaxed_in": "r²SCAN", "starting_structure": "a calculated one, made by putting other elements into a structure from the Materials Project or the Crystallography Open Database and relaxing it with the learned potential PET-OMat"}, "values": {"r²SCAN_gap_without_the_coupling_eV": 1.55, "r²SCAN_gap_with_the_coupling_eV": 1.05, "valence_top_at": "K", "conduction_bottom_at": "Γ", "valence_spin_splitting_meV": 0, "valence_spin_splitting_coefficient_α_eV_Å": 0, "conduction_spin_splitting_meV": 0, "conduction_spin_splitting_coefficient_α_eV_Å": 0}, "ground_state": {"method": "r²SCAN", "program": "dft", "energy_above_hull_meV_per_atom": 37, "magnetic_order": "none"}, "notes_on_the_results": {"notes": ["Without the coupling, neither edge is a threefold level that lies clear of the other bands, so no split-off energy is given."]}, "run_times": {"this_property": ["r²SCAN+SOC single point with band energies (12 atoms, 72 k-points, with a search for the band edges over many further k-points): 10 s on 16 vCPUs (AMD EPYC)."]}}